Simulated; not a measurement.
{"material": "amorphous SiO₂/largely crystalline HfO₂ with an oxide layer of 75% Ga and 25% Pr", "family": "dipole layers between amorphous silica and largely crystalline hafnia", "design": {"dopant": "Ga", "codopant": "Pr", "share": 25}, "added_cations_1e14_per_cm2": {"Ga": 5.44, "Pr": 1.81}, "method": "Learned potentials made this structure. NEP89 quenched the two films, and PET-MAD relaxed them, and then, with every mass set to 25 u, melted the middle of the stack at 5000 K, held it at 3200 K for 4.5 ps, cooled it to 1400 K in 9 ps and then to 100 K, and relaxed it. r²SCAN in our DFT code at 500 eV (PAW, Γ point, dipole correction) then relaxed it for up to 12 steps, towards 0.12 eV/Å. Atoms tagged 0 stayed where the potentials put them, and those tagged 2 moved as one body. The undoped stacks' and crystalline oxides' values were calculated beforehand in our DFT code, with the same PAW files. A threshold shift is the vacuum step of a blank, which is the same stack with a layer of HfO₂, less this stack's. The learned potential is poor for open 4f shells, so it melted La in place of Pr, and only the DFT relaxation tells the two apart. There Pr is trivalent, with its 4f electrons held in the core, so their levels are left out of the gap.", "check_against_measurements": "This method missed its check: for six elements, differences between mean shifts were 0.32 V off, where 0.25 was allowed and predicting no change gives 0.44. That supports a large change's direction, and not its size. The other quantities are unchecked. No measured shift was compared for Ga. No measured shift was compared for Pr.", "limits": "There is no silicon channel, gate metal or fixed charge, and the layer was put at the interface by hand. The potentials have no explicit long-range electrostatics. PET-MAD's energies favour large dipoles more than r²SCAN's do, so it probably exaggerates differences between layers. The slab's free faces can set its gap. The melt's height is fixed by an assumed volume for each oxide, which the added thickness mostly repeats.", "note": "This is one small glass. Its step scatters from glass to glass by 0.6 to 1.2 V, depending on the layer, so only the mean of many is a prediction. A state's shares are as our DFT code divides it among the atoms, and another division would give other shares.", "caution": "Some of these results are doubtful; see the notes after them.", "zero_of_the_shifts": "The blank only adds HfO₂ to HfO₂, which should shift nothing, yet its vacuum step lies 0.26 ± 0.05 V from that of the stack with no layer, for an unknown cause. So the zero of these shifts is unsure by about that much, and those from the blank were mostly more negative than the measured ones. This layer's mean shift is negative from the blank and positive from the stack with no layer, so the calculation doesn't show which way it moves a threshold.", "threshold_shift_of_all_cells_V": {"mean": -0.034, "standard_error": 0.068, "cells": 127, "mean_from_the_stack_with_no_layer": 0.227}, "r2SCAN": {"vacuum_step_hafnia_less_silica_eV": -0.303, "slab_gap_eV": 3.679, "highest_filled_state_shares": {"O": 0.95, "Si": 0.0, "Hf": 0.05, "Pr": 0.0, "Ga": 0.0}, "lowest_empty_state_shares": {"O": 0.59, "Si": 0.04, "Hf": 0.13, "Pr": 0.05, "Ga": 0.18}, "threshold_shift_V": -1.373, "largest_force_left_eV_per_angstrom": 0.186, "dopants": {"Ga": {"effective_coordination_number": 4.15, "oxygen_bond_angstrom": 1.865, "share_of_its_oxygens_on_Si": 0.4, "share_of_its_oxygens_on_Hf": 0.55}, "Pr": {"effective_coordination_number": 4.78, "oxygen_bond_angstrom": 2.402, "share_of_its_oxygens_on_Si": 0.36, "share_of_its_oxygens_on_Hf": 0.73}}, "Si_O_Si_bridges": 42, "oxygens_on_one_Si": 12, "O_O_bonds": 0}, "structure_from_the_learned_potentials": {"cell_angstrom": [10.5, 10.5, 29.0], "elements": "O O O O Si O O Si Si Si O O Si O O O O Si Si O O O O O Si Si O Si O O O O O Si Si Si O Si Si Si Si O O O O O O Si O O O O O O O O O O Si Si Si O O Si O O Si O O O Si O O O Hf O O Hf O O O Hf O O Hf O Hf Hf O O O O Hf Hf Hf O O O Hf Hf O O O O O O O Hf Hf Hf Hf O O Hf Hf O O O O Hf O O Hf Hf O Hf O Hf O O O Hf O O O O O O Hf O O O O O Pr Ga Ga O O O Ga O O Ga O Ga Ga O Pr O O O O O", "tags": "01001011111001110110111010011010100000000111001001101010000100000110111021211212122221222112111221122222221111111222111112112112121212122222121111111111111111111111", "positions_angstrom": [[6.782, 2.084, 7.598], [8.904, 8.232, 11.123], [2.41, 1.189, 8.396], [6.141, 0.869, 5.359], [1.183, 6.186, 12.44], [6.708, 7.78, 6.627], [2.943, 10.092, 13.434], [10.355, 2.074, 10.984], [10.275, 5.056, 9.896], [9.202, 7.918, 12.704], [6.473, 6.009, 15.148], [4.824, 8.987, 5.48], [7.979, 6.825, 7.045], [5.102, 2.244, 12.198], [4.567, 6.001, 10.188], [0.907, 5.769, 10.875], [10.348, 5.186, 8.28], [2.338, 0.517, 9.863], [8.253, 7.252, 9.965], [9.706, 1.882, 8.001], [1.274, 1.293, 10.79], [9.111, 8.974, 19.219], [8.852, 5.766, 10.296], [5.014, 4.557, 7.796], [4.781, 2.084, 10.578], [10.426, 5.354, 6.665], [1.465, 5.712, 6.213], [9.42, 10.201, 14.92], [2.074, 9.449, 9.497], [2.702, 5.34, 8.491], [10.331, 3.482, 10.195], [10.083, 3.88, 6.108], [9.981, 2.359, 12.487], [9.359, 0.531, 8.835], [7.016, 2.098, 5.986], [4.957, 0.007, 6.087], [5.346, 5.989, 5.537], [6.513, 0.741, 8.455], [1.21, 9.049, 8.119], [5.143, 7.518, 6.147], [9.977, 2.309, 6.454], [6.667, 7.383, 10.208], [7.756, 0.836, 18.086], [0.888, 4.911, 13.452], [9.336, 6.486, 6.17], [7.905, 10.429, 8.474], [3.722, 0.83, 10.671], [2.366, 6.455, 7.364], [0.948, 1.643, 6.12], [3.874, 1.754, 14.622], [6.051, 1.379, 9.875], [7.331, 5.355, 7.234], [0.844, 1.398, 17.526], [8.602, 1.874, 5.646], [4.178, 3.44, 9.933], [1.222, 7.476, 7.909], [6.362, 3.542, 5.585], [3.753, 7.246, 7.01], [2.174, 0.802, 6.8], [5.377, 7.053, 11.136], [5.979, 4.816, 6.515], [10.334, 9.829, 8.394], [5.356, 10.391, 7.684], [4.13, 4.898, 9.112], [1.809, 9.721, 6.771], [2.586, 6.807, 12.921], [6.951, 5.887, 13.582], [3.577, 0.885, 5.979], [9.308, 0.993, 10.364], [5.809, 6.358, 12.542], [6.645, 10.27, 14.957], [8.545, 7.534, 8.365], [7.635, 5.468, 21.815], [8.8, 4.525, 16.233], [2.383, 6.587, 22.112], [2.27, 6.793, 19.908], [6.083, 3.23, 15.349], [9.385, 1.335, 22.113], [1.068, 9.564, 18.859], [7.632, 7.994, 21.623], [0.325, 4.057, 18.414], [4.133, 4.003, 23.212], [4.125, 2.747, 21.628], [5.883, 7.96, 23.574], [2.382, 1.338, 22.113], [7.697, 6.515, 17.678], [5.885, 6.586, 22.106], [4.132, 9.252, 23.209], [2.386, 5.153, 23.641], [5.929, 10.374, 13.535], [3.334, 2.104, 17.251], [0.63, 7.993, 21.625], [7.536, 7.633, 19.338], [2.477, 0.306, 18.219], [4.238, 2.457, 19.409], [5.886, 5.151, 23.635], [0.631, 2.744, 21.63], [5.968, 1.665, 20.094], [6.773, 4.546, 16.888], [5.884, 1.336, 22.111], [9.384, 2.708, 23.583], [2.381, 7.96, 23.581], [5.883, 10.4, 23.638], [2.384, 10.402, 23.639], [4.133, 0.221, 21.819], [7.633, 2.744, 21.627], [5.217, 5.692, 17.368], [9.488, 5.402, 17.96], [7.716, 2.395, 19.49], [1.841, 3.541, 17.381], [4.042, 6.22, 19.03], [4.151, 7.865, 14.946], [5.815, 6.609, 19.953], [0.633, 9.249, 23.21], [7.634, 9.248, 23.208], [9.384, 10.398, 23.64], [3.902, 4.428, 13.628], [3.701, 7.635, 17.618], [6.295, 8.678, 18.11], [9.743, 0.146, 18.271], [9.348, 6.508, 19.88], [7.634, 0.219, 21.821], [2.052, 0.869, 15.03], [5.558, 7.514, 16.344], [9.382, 7.957, 23.578], [0.503, 7.769, 19.522], [7.921, 4.161, 18.673], [7.635, 4.002, 23.208], [5.776, 2.925, 17.877], [9.382, 5.151, 23.637], [6.863, 8.766, 15.435], [0.634, 4.0, 23.214], [3.342, 4.261, 18.838], [5.882, 2.711, 23.579], [2.521, 1.536, 19.861], [0.634, 0.217, 21.82], [0.635, 5.466, 21.821], [2.382, 2.711, 23.585], [9.385, 6.585, 22.108], [4.125, 7.996, 21.625], [9.406, 1.43, 19.902], [4.132, 5.47, 21.82], [7.172, 4.295, 13.269], [0.358, 6.913, 17.686], [2.006, 7.565, 16.072], [4.936, 2.116, 16.255], [3.658, 8.278, 13.182], [8.296, 6.71, 13.282], [2.223, 5.164, 16.196], [0.147, 0.666, 14.477], [6.118, 10.474, 17.993], [9.116, 9.168, 13.708], [5.722, 0.421, 16.181], [2.362, 4.37, 14.479], [8.061, 0.648, 14.942], [5.453, 3.571, 13.599], [4.402, 0.718, 13.132], [4.56, 8.358, 11.601], [9.504, 3.19, 14.371], [4.463, 0.359, 18.632], [9.729, 9.69, 16.414], [2.441, 9.967, 16.32], [1.446, 2.891, 15.309], [0.21, 7.415, 12.859]]}, "structure_after_r2SCAN": {"cell_angstrom": [10.5, 10.5, 29.0], "elements": "O O O O Si O O Si Si Si O O Si O O O O Si Si O O O O O Si Si O Si O O O O O Si Si Si O Si Si Si Si O O O O O O Si O O O O O O O O O O Si Si Si O O Si O O Si O O O Si O O O Hf O O Hf O O O Hf O O Hf O Hf Hf O O O O Hf Hf Hf O O O Hf Hf O O O O O O O Hf Hf Hf Hf O O Hf Hf O O O O Hf O O Hf Hf O Hf O Hf O O O Hf O O O O O O Hf O O O O O Pr Ga Ga O O O Ga O O Ga O Ga Ga O Pr O O O O O", "tags": "01001011111001110110111010011010100000000111001001101010000100000110111021211212122221222112111221122222221111111222111112112112121212122222121111111111111111111111", "positions_angstrom": [[6.782, 2.084, 7.598], [8.943, 8.038, 11.033], [2.41, 1.189, 8.396], [6.141, 0.869, 5.359], [1.101, 6.185, 12.409], [6.708, 7.78, 6.627], [2.672, 9.966, 13.205], [10.385, 2.083, 10.978], [10.185, 5.008, 9.875], [9.119, 7.713, 12.614], [6.306, 5.738, 14.94], [4.824, 8.987, 5.48], [7.979, 6.825, 7.045], [5.048, 2.183, 12.134], [4.552, 5.984, 10.169], [0.729, 5.812, 10.856], [10.348, 5.186, 8.28], [2.326, 0.492, 9.85], [8.196, 7.14, 9.907], [9.706, 1.882, 8.001], [1.291, 1.283, 10.777], [8.844, 8.523, 18.948], [8.686, 5.603, 10.183], [5.014, 4.557, 7.796], [4.765, 2.072, 10.534], [10.426, 5.354, 6.665], [1.465, 5.712, 6.213], [9.079, 9.908, 14.725], [2.08, 9.43, 9.485], [2.702, 5.34, 8.491], [10.363, 3.442, 10.113], [10.083, 3.88, 6.108], [10.109, 2.462, 12.466], [9.359, 0.531, 8.835], [7.016, 2.098, 5.986], [4.957, 0.007, 6.087], [5.346, 5.989, 5.537], [6.513, 0.741, 8.455], [1.21, 9.049, 8.119], [5.143, 7.518, 6.147], [9.977, 2.309, 6.454], [6.623, 7.389, 10.109], [7.514, 0.467, 17.723], [0.807, 4.991, 13.46], [9.336, 6.486, 6.17], [7.905, 10.429, 8.474], [3.716, 0.786, 10.668], [2.366, 6.455, 7.364], [0.948, 1.643, 6.12], [3.501, 1.619, 14.351], [6.043, 1.364, 9.864], [7.331, 5.355, 7.234], [0.558, 0.895, 17.161], [8.602, 1.874, 5.646], [4.152, 3.416, 9.891], [1.222, 7.476, 7.909], [6.362, 3.542, 5.585], [3.753, 7.246, 7.01], [2.174, 0.802, 6.8], [5.348, 7.078, 11.058], [5.979, 4.816, 6.515], [10.334, 9.829, 8.394], [5.356, 10.391, 7.684], [4.13, 4.898, 9.112], [1.809, 9.721, 6.771], [2.532, 6.801, 12.74], [6.894, 5.708, 13.421], [3.577, 0.885, 5.979], [9.326, 0.996, 10.369], [5.803, 6.376, 12.44], [6.306, 9.995, 14.7], [8.545, 7.534, 8.365], [7.344, 4.909, 21.452], [8.487, 4.18, 15.893], [2.092, 6.028, 21.749], [1.958, 6.27, 19.555], [5.894, 2.877, 15.073], [9.094, 0.776, 21.75], [0.79, 9.113, 18.6], [7.342, 7.435, 21.26], [-0.05, 3.617, 18.077], [3.842, 3.444, 22.849], [3.834, 2.188, 21.266], [5.592, 7.4, 23.212], [2.092, 0.779, 21.75], [7.381, 6.125, 17.382], [5.594, 6.026, 21.744], [3.841, 8.693, 22.847], [2.095, 4.594, 23.279], [5.564, 10.162, 13.301], [2.935, 1.59, 16.815], [0.339, 7.434, 21.263], [7.258, 7.214, 19.06], [2.205, -0.227, 17.861], [3.936, 1.958, 19.124], [5.595, 4.592, 23.273], [0.34, 2.185, 21.268], [5.718, 1.126, 19.711], [6.468, 4.189, 16.642], [5.593, 0.777, 21.749], [9.093, 2.149, 23.221], [2.09, 7.401, 23.218], [5.592, 9.841, 23.276], [2.093, 9.843, 23.277], [3.842, -0.338, 21.457], [7.342, 2.184, 21.265], [4.892, 5.312, 17.019], [9.21, 5.031, 17.59], [7.451, 1.968, 19.162], [1.557, 3.139, 17.175], [3.745, 5.781, 18.68], [4.006, 7.708, 14.752], [5.53, 6.121, 19.596], [0.342, 8.69, 22.848], [7.343, 8.689, 22.846], [9.093, 9.839, 23.277], [3.663, 4.316, 13.515], [3.45, 7.284, 17.357], [6.055, 8.348, 17.874], [9.485, -0.307, 18.007], [9.07, 6.036, 19.521], [7.343, -0.34, 21.459], [1.707, 0.62, 14.895], [5.352, 7.213, 16.139], [9.092, 7.398, 23.215], [0.234, 7.298, 19.167], [7.629, 3.731, 18.327], [7.344, 3.443, 22.846], [5.396, 2.54, 17.569], [9.091, 4.592, 23.275], [6.618, 8.51, 15.175], [0.343, 3.441, 22.852], [3.066, 3.765, 18.571], [5.591, 2.152, 23.217], [2.206, 1.047, 19.496], [0.343, -0.342, 21.458], [0.344, 4.907, 21.459], [2.091, 2.152, 23.222], [9.094, 6.026, 21.746], [3.834, 7.437, 21.263], [9.115, 0.977, 19.582], [3.842, 4.911, 21.458], [6.99, 4.12, 13.041], [0.092, 6.509, 17.3], [1.835, 7.093, 15.638], [4.613, 1.814, 15.945], [3.563, 8.28, 13.029], [8.312, 6.418, 13.148], [2.099, 4.748, 16.082], [-0.218, 0.406, 14.314], [5.854, 10.148, 17.719], [8.718, 8.997, 13.459], [5.383, 0.116, 15.917], [2.097, 4.0, 14.315], [7.73, 0.403, 14.715], [5.239, 3.521, 13.446], [4.095, 0.635, 12.871], [4.491, 8.359, 11.454], [8.918, 2.618, 14.264], [4.156, -0.068, 18.283], [9.337, 9.292, 16.165], [2.052, 9.5, 15.956], [1.03, 2.633, 15.099], [0.165, 7.432, 12.94]]}, "notes_on_the_results": {"known_limit": "Where our DFT code holds a lanthanide's 4f shell in the core, it uses pslibrary's PAW files with an added f projector. That projector was set by agreement with VASP, so a repeat in VASP isn't wholly independent. "}, "run_times": ["melt and quench of 2 cells with the learned potential PET-MAD, 64 runs (164 atoms): 2,189 to 5,315 s each on 4 vCPUs (AMD EPYC, Intel Xeon).", "r²SCAN relaxation in our DFT code, 127 runs (164 atoms): 112 to 1,288 s each on 16 vCPUs (AMD EPYC, Intel Xeon).", "HSE06 single point in our DFT code, 4 runs (164 atoms): 423 to 804 s each on 16 vCPUs (AMD EPYC, Intel Xeon).", "r²SCAN relaxation in our DFT code (164 atoms): 599 s on 16 vCPUs (AMD EPYC)."]}